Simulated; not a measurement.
{"formula": "Ca8IrAu2", "space_group": "Cm", "property": "Mössbauer parameters", "of": {"nucleus": "193Ir"}, "method": {"name": "r²SCAN", "program": "dft", "known_error": "These runs use's own PAW data, which differ from the ground state's."}, "notes": ["Spin–orbit coupling is left out, which can move the gradients at and beside Ir and Au. In our tests it moved some heavy elements' by next to nothing, and Bi's in Bi₂Se₃ by over half.", "Where the asymmetry is near 1, the signs and Vzz's axis say little."], "structure": {"cell": {"a": 8.562, "b": 13.378, "c": 6.616, "beta": 113.83}, "sites": [["Ca", "2a", 0, 0, 0], ["Ca", "2a", 0.3188, 0, 0.6306], ["Ca", "4b", 0.1374, 0.3115, 0.7719], ["Ca", "4b", 0.3718, 0.3744, 0.3858], ["Ca", "4b", 0.4415, 0.1342, 0.1597], ["Ir", "2a", 0.6524, 0, 0.0185], ["Au", "4b", 0.195, 0.1878, 0.3683]], "relaxed_in": "r²SCAN", "starting_structure": "a calculated one from the Alexandria database"}, "values": {"sites": {"Ir": {"isomer_shift_mm_per_s": 2.31, "quadrupole_splitting_mm_per_s": 0.86, "Vzz_1e21_V_per_m2": 4.92, "asymmetry": 0.9, "Vzz_axis": "towards a neighbouring Ca"}}}, "ground_state": {"method": "r²SCAN", "program": "dft", "energy_above_hull_meV_per_atom": 63, "magnetic_order": "none"}, "notes_on_the_results": {"notes": ["The parameters are for atoms at rest. Velocities are for the γ ray of 73 keV. The splitting has the sign of eQVzz, for the ground level's tabulated quadrupole moment Q of +751 mb (Stone, IAEA, INDC(NDS)-0833, 2021).", "By Löwdin's projections in the DFT code, Ir's d orbitals hold 8.42 electrons, and dxy + dx²−y² − (dxz + dyz)/2 − dz² is +0.01, with z along the axis of Vzz. These counts move charge from anions to cations, so they compare only between sites with like neighbours, and to about 0.03 electron. A positive imbalance makes Vzz more positive, but uneven p orbitals, which aren't counted, often outweigh it.", "The isomer shift is against Ir metal, from the density at the nucleus by a straight line that is fitted to the measured shifts of 7 sites. So few sites make the known error itself unsure, and five of them are complex ions, which we calculated in salts of our own choice."]}, "run_times": {"this_property": ["r²SCAN single point with electric field gradients (11 atoms, 576 k-points): 5.7 min on 4 vCPUs (Intel Xeon).", "r²SCAN single point with electric field gradients on a coarser k-mesh as a check (11 atoms, 270 k-points): 3.7 min on 4 vCPUs (Intel Xeon).", "r²SCAN single point (11 atoms, 270 k-points): 33 s on 16 vCPUs (AMD EPYC).", "Together these used 46 vCPU-minutes."]}}